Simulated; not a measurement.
{"formula": "Mg4In5Bi", "space_group": "Pmmm", "property": "plasma frequency and Fermi velocity", "method": {"name": "r²SCAN", "program": "The DFT code and BoltzTraP2 26.3.1", "known_error": "In our tests on 28 metals, its plasma frequencies missed the measured ones by 13% in the median and were mostly too high, most of all in the magnets Fe and FeSn, at 1.7 and 2.6 times the measured."}, "notes": ["BoltzTraP2 interpolated the bands from 7014 irreducible k-points. The sums over the Fermi surface are at 300 K, without spin–orbit coupling. The plasma frequency is Drude's, unscreened. All electrons are taken to have one mean free path λ, which isn't calculated. Correlations that make electrons heavier are left out."], "values": {"plasma_frequency_eV": 6.88, "rms_fermi_velocity_1e5_m_per_s": 10.5, "resistivity_times_mean_free_path_1e-16_ohm_m2": 11.5, "lowest_plasma_frequency_eV": 6.69, "highest_plasma_frequency_eV": 7.12, "resistivity_times_mean_free_path_along_best_axis_1e-16_ohm_m2": 11.2, "resistivity_times_mean_free_path_along_worst_axis_1e-16_ohm_m2": 12.2}, "structure": {"cell": {"a": 3.282, "b": 4.444, "c": 16.679}, "sites": [["Mg", "2q", 0, 0, 0.0955], ["Mg", "2q", 0, 0, 0.2877], ["In", "1f", 0.5, 0.5, 0], ["In", "2t", 0.5, 0.5, 0.1921], ["In", "2t", 0.5, 0.5, 0.3842], ["Bi", "1c", 0, 0, 0.5]], "relaxed_in": "r²SCAN", "starting_structure": "a calculated one from the Alexandria database"}, "ground_state": {"method": "r²SCAN", "program": "dft", "energy_above_hull_meV_per_atom": 99, "magnetic_order": "none"}, "notes_on_the_results": {"notes": ["The plasma frequency is 7.12 eV along a, 6.83 along b and 6.69 along c, with a root mean square of 6.88. On their own k-mesh, these sums have 0.40 states per eV and atom at the Fermi level.", "The resistivity times λ is 11.2 × 10⁻¹⁶ Ω m² along a, 11.3 along b and 12.2 along c, with a harmonic mean of 11.5."]}, "run_times": {"this_property": ["r²SCAN single point with band energies, 15 runs (10 atoms, 196 k-points): from 8 s (bands at 168 k-points) to 44 s (bands at 1,753 k-points) on 16 vCPUs (AMD EPYC), summing to 6.4 min.", "BoltzTraP2, band interpolation and Boltzmann transport, 5 runs (10 atoms): from 10 s (11 bands, 68 irreducible k-points) to 59 s (12 bands, 2,660 irreducible k-points) on 4 vCPUs (AMD EPYC), summing to 2.3 min.", "BoltzTraP2, band interpolation and Boltzmann transport (10 atoms, 12 bands, 7,014 irreducible k-points): 3.7 min on 32 vCPUs (AMD EPYC).", "Together these used 3.8 vCPU-hours."]}}